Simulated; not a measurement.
{"formula": "BP", "space_group": "P6_3mc", "property": "electronic permittivity and Born charges", "method": {"name": "HSE06 perturbation theory, with the ions held, on the structure from r²SCAN", "program": "dft", "known_error": "In our tests of HSE06 on 19 crystals without moments, the electronic permittivity was typically 2% from the measured one, and at worst 35% too low."}, "notes": ["The indices and the reflectance, at normal incidence, hold well below the gap and above the vibrations, and the polarisability is by Clausius and Mossotti's relation. A single permittivity is a mean over directions, and the single index and the reflectance follow from the mean electronic permittivity. The principal indices are listed lowest first, and the birefringence is their spread.", "Tensors have x along a and y in the plane of a and b, and a Born tensor is that of the atom at its site's listed position, with a row for each direction of the field.", "The structure's stability wasn't tested in HSE06.", "The remaining notes are on the crystal's structure and ground state.", "A real form can lie above another if it is made at high pressure or temperature. DFT can also misrank two forms, as r²SCAN puts rutile above anatase, and hcp Co above bcc.", "The gap in r²SCAN is typically 20 to 30% too narrow, by our tests."], "caution": "Some of these results are doubtful; see the notes after them.", "structure": {"cell": {"a": 3.191, "c": 5.295}, "sites": [["B", "2b", "1/3", "2/3", 0], ["P", "2b", "1/3", "2/3", 0.3742]], "relaxed_in": "r²SCAN", "starting_structure": "a calculated one from the Materials Project"}, "values": {"electronic_permittivity": 8.29, "refractive_index": 2.88, "principal_refractive_indices": [2.853, 2.853, 2.931], "birefringence": 0.078, "reflectance_below_the_gap": 0.235, "electronic_polarisability_Å3_per_formula_unit": 3.95, "electronic_permittivity_tensor": [[8.14, 0, 0], [0, 8.14, 0], [0, 0, 8.59]], "born_charges_e": [{"site": "B", "mean": -0.48, "tensor": [[-0.48, 0, 0], [0, -0.48, 0], [0, 0, -0.47]]}, {"site": "P", "mean": 0.48, "tensor": [[0.48, 0, 0], [0, 0.48, 0], [0, 0, 0.47]]}]}, "measured": ["Measured on BP (zinc-blende, F-43m): electronic permittivity 8.2.", "Measured on BP (F-43m): refractive index 2.98 (single crystal, Brewster angle at 778 nm).", "Measured on BP (F-43m): refractive index 3.25 (at 589 nm).", "Measured on BP (F-43m): refractive index 3.3 (at 496 nm, 298 K, Brewster angle)."], "ground_state": {"method": "r²SCAN", "program": "dft", "energy_above_hull_meV_per_atom": 14, "magnetic_order": "none"}, "notes_on_the_results": {"notes": ["Where the gap without exact exchange is narrow or closed, as it is here, HSE06's electronic permittivity can be far off.", "The remaining notes are on the crystal's structure and ground state.", "The crystal lies 14 meV per atom above another structure of this formula, a measured one (COD 1541726) in space group F-43m."]}, "run_times": {"this_property": ["HSE06 single point (4 atoms, 144 k-points): 6 s on 16 vCPUs (AMD EPYC).", "HSE06 DFPT permittivity and Born charges with their ground state (4 atoms, 144 k-points, 600-point k-mesh for the field's response in a reduced basis, 48-point k-mesh for the exact exchange in that response): 53 s on 16 vCPUs (AMD EPYC).", "Together these used 16 vCPU-minutes."]}}